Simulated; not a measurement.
{"material": "amorphous B₀.₇La₀.₃O₁.₅ on monolayer WSe₂", "family": "amorphous insulators on monolayer channels", "design": {"channel": "WSe2", "host": "B", "guest": "La", "share": 0.3, "nitrogen": 0}, "what": "one periodic stack of amorphous B₀.₇La₀.₃O₁.₅ and monolayer WSe₂, with two interfaces", "formula": "La16W12B38H8O85Se24", "method": "A stack is periodic, with one perfect trigonal prismatic sheet of 12 formula units between the two faces of a film of the insulator. The film was melted and quenched alone by the learned potential PET-MAD, with every mass set to 25 u, and four hydrogens on each face, which extra anions balance (two H₂O in an oxide). Restraints kept it within 21 Å, the anions apart, and each hydrogen on an anion near its face. That potential, with D3's dispersion, laid the sheet on the film and set the stack's height. Then r²SCAN+rVV10 relaxed its atoms for up to about eight steps at Γ, and r²SCAN at one other k-point lined up the sheet and the film's middle by the potentials at their atoms. The insulator's edges are medians over 6 cells of the glass alone, which PET-MAD quenched and r²SCAN relaxed. They are from PBE0 with 1/ε∞ of exact exchange, in one snapshot of PET-MAD's zero-point and 300 K vibrations. The sheet is cut from the 2H crystal, as r²SCAN+rVV10 relaxes that. Its edges are the free sheet's in HSE06, each moved as spin–orbit coupling moves r²SCAN's. The code is our DFT code, but for the crystal, the spin–orbit shifts and the glass's ε∞, which are VASP's.", "check_against_measurements": {"summary": "This method failed its check, against 20 barriers for holes by photoemission on MoS₂ and WS₂ of one or more layers. A change of insulator was 1.31 eV off (root mean square), where 0.5 was allowed and predicting no change gives 1.28. The values were 1.0 eV off, and the worst, one each of TiO₂ and ZnO, 2.5 eV. Three changes of channel on silica were 0.95 eV off, against 0.57. Six conduction edges by internal photoemission were from 0.4 eV too low to 1.4 eV too high. These figures are from before hydrogen was tethered to the anions in the melt. The channel's gap, which the barrier for electrons subtracts, is unchecked, as are the density, the permittivity and the bonds.", "properties": {}}, "caveats": ["The barriers rest on the dipoles of the film's faces, which the potential and the assumed amount of hydrogen set, and the standard errors leave that out. The potential feels no long-range field, and nothing keeps a film unpolarised. So a stack's barriers are for the film's middle, between faces whose own can differ by 2 eV. An insulator that is grown on a sheet may meet it quite differently, and its screening of the sheet's gap isn't included.", "A stack has a gap if r²SCAN gives it over 0.3 eV at its one k-point. The others are averaged in, and the mean is unsound if they are the majority.", "By our own rule, a cell is partly crystallised if its cations' strongest Bragg peak is over half a perfect crystal's. Glassy ones have 0.15 to 0.4 of it, and some lie between.", "The hybrid's gaps of these glasses can miss those of real films by about 2 eV either way. Silica's is 9.9 eV against a measured 8.9 (Afanas'ev and Stesmans, 2000).", "The quick quench leaves defects in some films, such as molecules of water, or silicon with under four anions."], "this_stack": {"electron_barrier_ev": 2.708, "hole_barrier_ev": 3.123, "r2scan_gap_at_one_k_point_ev": 2.304}, "mean_of_all_stacks": {"electron_barrier_ev": 2.69, "hole_barrier_ev": 3.142, "percent_with_a_gap": 100.0}, "partly_crystallised": false, "strongest_bragg_peak_of_the_cations": 0.128, "closest_pair_across_without_hydrogen": {"atoms": "Se–O", "angstrom": 3.28}, "hydrogens_on_no_anion": 0, "oxygens_with_two_or_more_hydrogens": 1, "quench_ps": 15.0, "structure_from_learned_potential": {"lattice_angstrom": [[11.424, 0.0, 0.0], [-5.712, 9.894, 0.0], [0.0, 0.0, 27.008]], "sites_fractional": [["W", 0.1681, 0.673, 0.051], ["Se", 0.8352, 0.34, 0.9893], ["Se", 0.8351, 0.3399, 0.1128], ["W", 0.3356, 0.0064, 0.0511], ["Se", 0.0019, 0.673, 0.9892], ["Se", 0.0019, 0.6736, 0.1128], ["W", 0.1679, 0.1732, 0.051], ["Se", 0.8353, 0.8398, 0.9893], ["Se", 0.8353, 0.8401, 0.1125], ["W", 0.3348, 0.5071, 0.0512], ["Se", 0.0019, 0.1734, 0.9893], ["Se", 0.0016, 0.1732, 0.1125], ["W", 0.5015, 0.8399, 0.0511], ["Se", 0.1685, 0.5067, 0.9894], ["Se", 0.168, 0.5066, 0.1128], ["W", 0.5024, 0.3397, 0.0512], ["Se", 0.169, 0.0066, 0.9897], ["Se", 0.1683, 0.0068, 0.1122], ["W", 0.6686, 0.6732, 0.0511], ["Se", 0.3355, 0.3404, 0.99], ["Se", 0.3347, 0.3396, 0.1124], ["W", 0.8352, 0.0067, 0.0509], ["Se", 0.5017, 0.6732, 0.9896], ["Se", 0.5019, 0.6736, 0.1126], ["W", 0.6685, 0.1733, 0.0511], ["Se", 0.335, 0.8396, 0.9895], ["Se", 0.3347, 0.8398, 0.1128], ["W", 0.8355, 0.5067, 0.0511], ["Se", 0.502, 0.1731, 0.9895], ["Se", 0.5017, 0.1728, 0.1128], ["W", 0.0017, 0.8395, 0.0509], ["Se", 0.6689, 0.5065, 0.9895], ["Se", 0.6688, 0.5069, 0.1127], ["W", 0.0017, 0.34, 0.051], ["Se", 0.6683, 0.0064, 0.9894], ["Se", 0.6684, 0.0065, 0.1126], ["B", 0.0657, 0.8687, 0.5509], ["B", 0.8509, 0.3653, 0.6401], ["O", 0.5244, 0.3261, 0.3316], ["O", 0.3207, 0.3143, 0.471], ["O", 0.2121, 0.8036, 0.3631], ["O", 0.0123, 0.1295, 0.5895], ["O", 0.236, 0.584, 0.6011], ["La", 0.7971, 0.8075, 0.6115], ["O", 0.7079, 0.5532, 0.4597], ["O", 0.1029, 0.7612, 0.2837], ["B", 0.3325, 0.674, 0.3168], ["O", 0.8289, 0.2131, 0.7385], ["O", 0.5447, 0.5431, 0.3496], ["O", 0.9757, 0.1561, 0.5033], ["O", 0.9796, 0.4522, 0.4386], ["La", 0.3536, 0.1956, 0.5427], ["O", 0.5772, 0.6444, 0.4911], ["O", 0.5803, 0.4235, 0.7893], ["O", 0.568, 0.8441, 0.4651], ["La", 0.2761, 0.031, 0.8199], ["La", 0.3364, 0.8487, 0.6059], ["O", 0.6798, 0.141, 0.4687], ["O", 0.7937, 0.3962, 0.6015], ["B", 0.1184, 0.554, 0.5779], ["B", 0.6026, 0.42, 0.4701], ["O", 0.7414, 0.9685, 0.6469], ["O", 0.5089, 0.1829, 0.7978], ["O", 0.7231, 0.333, 0.7679], ["O", 0.0576, 0.6314, 0.5934], ["O", 0.1976, 0.943, 0.226], ["O", 0.5937, 0.7741, 0.3576], ["O", 0.1215, 0.1322, 0.3485], ["B", 0.4377, 0.2029, 0.6394], ["O", 0.3287, 0.9429, 0.2926], ["La", 0.7951, 0.0093, 0.4449], ["B", 0.6083, 0.9108, 0.6344], ["O", 0.438, 0.0793, 0.4846], ["O", 0.7711, 0.777, 0.439], ["B", 0.4691, 0.407, 0.3419], ["La", 0.6729, 0.4721, 0.6635], ["O", 0.8326, 0.8638, 0.8374], ["B", 0.3806, 0.2826, 0.4353], ["O", 0.9663, 0.361, 0.6418], ["O", 0.9057, 0.6767, 0.6378], ["O", 0.6391, 0.2119, 0.3599], ["O", 0.3292, 0.34, 0.3449], ["O", 0.6526, 0.5887, 0.5919], ["O", 0.544, 0.7914, 0.6077], ["O", 0.4166, 0.5555, 0.6753], ["B", 0.1889, 0.2013, 0.7389], ["B", 0.2189, 0.7928, 0.7261], ["O", 0.1991, 0.6255, 0.3134], ["La", 0.3629, 0.4024, 0.8059], ["O", 0.4867, 0.502, 0.224], ["O", 0.3812, 0.6486, 0.5033], ["O", 0.377, 0.0844, 0.6124], ["La", 0.184, 0.5037, 0.6941], ["O", 0.3263, 0.2435, 0.8667], ["B", 0.2495, 0.2114, 0.3636], ["La", 0.8219, 0.7362, 0.3598], ["O", 0.9874, 0.614, 0.3482], ["B", 0.4465, 0.6647, 0.7711], ["B", 0.2925, 0.6972, 0.491], ["La", 0.8519, 0.5336, 0.533], ["O", 0.4155, 0.8122, 0.3357], ["B", 0.1351, 0.2562, 0.5974], ["O", 0.5011, 0.2206, 0.6833], ["O", 0.0919, 0.7087, 0.7477], ["O", 0.0937, 0.0823, 0.7136], ["O", 0.8895, 0.9689, 0.3648], ["O", 0.6525, 0.7044, 0.287], ["La", 0.5613, 0.0864, 0.7266], ["O", 0.3012, 0.174, 0.4037], ["B", 0.0694, 0.5876, 0.4491], ["La", 0.4309, 0.5394, 0.5892], ["O", 0.1584, 0.8202, 0.8537], ["O", 0.9286, 0.6411, 0.8421], ["B", 0.3358, 0.8998, 0.3406], ["B", 0.541, 0.6557, 0.3232], ["O", 0.6194, 0.9961, 0.3665], ["B", 0.9994, 0.9708, 0.7412], ["O", 0.8535, 0.5971, 0.7325], ["B", 0.8272, 0.3374, 0.7351], ["B", 0.0697, 0.6896, 0.8483], ["La", 0.1387, 0.3666, 0.4809], ["O", 0.3104, 0.5879, 0.7731], ["O", 0.6505, 0.6635, 0.6937], ["O", 0.5246, 0.6393, 0.8029], ["O", 0.8797, 0.8922, 0.7221], ["O", 0.1095, 0.8563, 0.6], ["O", 0.829, 0.9536, 0.5422], ["La", 0.9334, 0.1514, 0.681], ["La", 0.2071, 0.9042, 0.4426], ["O", 0.9728, 0.2512, 0.4141], ["B", 0.5156, 0.7237, 0.4846], ["B", 0.5471, 0.8607, 0.3541], ["O", 0.2931, 0.2008, 0.7615], ["B", 0.8936, 0.4808, 0.3497], ["O", 0.1627, 0.3052, 0.643], ["O", 0.0531, 0.01, 0.8728], ["O", 0.2228, 0.3152, 0.5583], ["B", 0.6025, 0.316, 0.7865], ["O", 0.0994, 0.586, 0.8494], ["O", 0.0399, 0.965, 0.7898], ["B", 0.0208, 0.7195, 0.6146], ["O", 0.1537, 0.9729, 0.5217], ["O", 0.2418, 0.7458, 0.682], ["B", 0.6882, 0.6654, 0.4638], ["O", 0.0527, 0.9157, 0.3879], ["O", 0.312, 0.9126, 0.7471], ["O", 0.2063, 0.6196, 0.4515], ["O", 0.5985, 0.3664, 0.5139], ["B", 0.9667, 0.5912, 0.7395], ["O", 0.9619, 0.4658, 0.7401], ["O", 0.2888, 0.7978, 0.5132], ["B", 0.5577, 0.0766, 0.3663], ["O", 0.4061, 0.6149, 0.3046], ["B", 0.1251, 0.6982, 0.3266], ["B", 0.9566, 0.3539, 0.4011], ["O", 0.5189, 0.35, 0.4306], ["O", 0.7746, 0.3381, 0.6837], ["O", 0.0603, 0.4772, 0.5377], ["O", 0.4206, 0.0103, 0.3736], ["B", 0.9633, 0.9407, 0.8346], ["O", 0.5378, 0.9736, 0.649], ["O", 0.5139, 0.7474, 0.7294], ["O", 0.1645, 0.3055, 0.7434], ["B", 0.023, 0.0086, 0.3682], ["B", 0.9371, 0.0772, 0.5446], ["O", 0.9377, 0.7713, 0.5402], ["B", 0.6384, 0.3279, 0.3471], ["O", 0.4476, 0.3186, 0.6168], ["O", 0.0281, 0.6732, 0.4613], ["B", 0.5606, 0.1106, 0.4775], ["O", 0.7592, 0.4519, 0.3477], ["B", 0.2084, 0.8804, 0.2675], ["B", 0.5296, 0.6585, 0.6971], ["O", 0.9207, 0.3781, 0.3556], ["La", 0.7514, 0.6913, 0.7796], ["H", 0.1097, 0.8913, 0.2112], ["H", 0.4484, 0.4079, 0.2161], ["H", 0.417, 0.5107, 0.2412], ["H", 0.6286, 0.6385, 0.2606], ["H", 0.0099, 0.9829, 0.9046], ["H", 0.303, 0.2374, 0.9012], ["H", 0.1915, 0.6169, 0.8398], ["H", 0.8849, 0.5441, 0.8387]]}, "structure_after_r2scan": {"lattice_angstrom": [[11.424, 0.0, 0.0], [-5.712, 9.894, 0.0], [0.0, 0.0, 27.008]], "sites_fractional": [["W", 0.1786, 0.6934, 0.0387], ["Se", 0.8455, 0.3601, 0.9767], ["Se", 0.8453, 0.3599, 0.1004], ["W", 0.346, 0.0266, 0.0388], ["Se", 0.0118, 0.6929, 0.9768], ["Se", 0.0119, 0.6933, 0.1005], ["W", 0.1783, 0.1931, 0.039], ["Se", 0.8454, 0.8597, 0.9766], ["Se", 0.8453, 0.8598, 0.1003], ["W", 0.3453, 0.5277, 0.0393], ["Se", 0.0122, 0.1934, 0.9768], ["Se", 0.0116, 0.1931, 0.1005], ["W", 0.5121, 0.86, 0.0387], ["Se", 0.1791, 0.527, 0.9769], ["Se", 0.178, 0.5268, 0.1008], ["W", 0.5123, 0.3598, 0.0389], ["Se", 0.1794, 0.0266, 0.9771], ["Se", 0.1787, 0.0262, 0.1005], ["W", 0.6785, 0.693, 0.0386], ["Se", 0.3455, 0.3617, 0.978], ["Se", 0.3453, 0.3598, 0.1008], ["W", 0.8453, 0.0265, 0.0385], ["Se", 0.5116, 0.6931, 0.9769], ["Se", 0.5128, 0.694, 0.1008], ["W", 0.6787, 0.1932, 0.0386], ["Se", 0.3454, 0.8598, 0.9767], ["Se", 0.3455, 0.8598, 0.1006], ["W", 0.8452, 0.5266, 0.0386], ["Se", 0.5122, 0.1933, 0.9768], ["Se", 0.5123, 0.193, 0.1007], ["W", 0.0119, 0.8596, 0.0386], ["Se", 0.6784, 0.5262, 0.9767], ["Se", 0.6787, 0.5267, 0.1006], ["W", 0.0122, 0.3601, 0.0386], ["Se", 0.6786, 0.0265, 0.9767], ["Se", 0.6788, 0.0266, 0.1004], ["B", 0.0623, 0.8685, 0.5579], ["B", 0.8465, 0.3642, 0.6458], ["O", 0.5283, 0.314, 0.3335], ["O", 0.315, 0.3031, 0.4706], ["O", 0.2131, 0.8063, 0.3665], ["O", 0.0157, 0.1355, 0.5923], ["O", 0.2405, 0.5871, 0.6065], ["La", 0.797, 0.8098, 0.62], ["O", 0.69, 0.5437, 0.4589], ["O", 0.1103, 0.7596, 0.2855], ["B", 0.3266, 0.6638, 0.3239], ["O", 0.8353, 0.2136, 0.7412], ["O", 0.5356, 0.5247, 0.3545], ["O", 0.9854, 0.1384, 0.5039], ["O", 0.9612, 0.441, 0.4436], ["La", 0.3496, 0.192, 0.5462], ["O", 0.5658, 0.6361, 0.4961], ["O", 0.5843, 0.422, 0.7817], ["O", 0.5548, 0.8331, 0.4672], ["La", 0.2804, 0.031, 0.8209], ["La", 0.3303, 0.8446, 0.6085], ["O", 0.6632, 0.1254, 0.4686], ["O", 0.7811, 0.3854, 0.6075], ["B", 0.1212, 0.5476, 0.5817], ["B", 0.5909, 0.4091, 0.4706], ["O", 0.7378, 0.9716, 0.6564], ["O", 0.5127, 0.1835, 0.7973], ["O", 0.7357, 0.3331, 0.7766], ["O", 0.0559, 0.623, 0.594], ["O", 0.2187, 0.9304, 0.2237], ["O", 0.5887, 0.7578, 0.362], ["O", 0.1139, 0.1119, 0.3499], ["B", 0.438, 0.1969, 0.6423], ["O", 0.3372, 0.9383, 0.2956], ["La", 0.7893, 0.0015, 0.4507], ["B", 0.6067, 0.9081, 0.6404], ["O", 0.4241, 0.0684, 0.4874], ["O", 0.7626, 0.7712, 0.4454], ["B", 0.4666, 0.3889, 0.3441], ["La", 0.6625, 0.4627, 0.6722], ["O", 0.8424, 0.8976, 0.8273], ["B", 0.3728, 0.2646, 0.4364], ["O", 0.9644, 0.364, 0.6464], ["O", 0.8988, 0.6592, 0.6387], ["O", 0.6483, 0.2049, 0.362], ["O", 0.3263, 0.316, 0.3446], ["O", 0.6584, 0.584, 0.5946], ["O", 0.5517, 0.7875, 0.6141], ["O", 0.4203, 0.5522, 0.6797], ["B", 0.1948, 0.2026, 0.7381], ["B", 0.2228, 0.7916, 0.7312], ["O", 0.1944, 0.6197, 0.3201], ["La", 0.3706, 0.4003, 0.8074], ["O", 0.4515, 0.4715, 0.2323], ["O", 0.3667, 0.6354, 0.5045], ["O", 0.375, 0.0797, 0.6147], ["La", 0.1866, 0.5063, 0.6984], ["O", 0.3481, 0.2444, 0.8675], ["B", 0.243, 0.1901, 0.3647], ["La", 0.8086, 0.7215, 0.3663], ["O", 0.9856, 0.6167, 0.3509], ["B", 0.451, 0.6623, 0.7754], ["B", 0.2781, 0.685, 0.4935], ["La", 0.8197, 0.5388, 0.5462], ["O", 0.4136, 0.8014, 0.3414], ["B", 0.1392, 0.2621, 0.5988], ["O", 0.503, 0.2117, 0.6858], ["O", 0.0979, 0.7083, 0.7543], ["O", 0.1076, 0.0883, 0.7086], ["O", 0.88, 0.9571, 0.3692], ["O", 0.6353, 0.683, 0.2899], ["La", 0.5718, 0.0832, 0.7299], ["O", 0.2914, 0.1538, 0.4059], ["B", 0.0489, 0.5746, 0.4561], ["La", 0.432, 0.5378, 0.5931], ["O", 0.1427, 0.8272, 0.8594], ["O", 0.9114, 0.6506, 0.8462], ["B", 0.3389, 0.8985, 0.3446], ["B", 0.5299, 0.637, 0.3279], ["O", 0.622, 0.9846, 0.3688], ["B", 0.0154, 0.9691, 0.7325], ["O", 0.8602, 0.5983, 0.7372], ["B", 0.8341, 0.339, 0.741], ["B", 0.052, 0.6973, 0.8546], ["La", 0.1352, 0.3587, 0.4831], ["O", 0.3157, 0.5824, 0.7777], ["O", 0.6545, 0.668, 0.6968], ["O", 0.5332, 0.6395, 0.8061], ["O", 0.8998, 0.887, 0.7108], ["O", 0.105, 0.8462, 0.6058], ["O", 0.8198, 0.9601, 0.5504], ["La", 0.9407, 0.1575, 0.6829], ["La", 0.1928, 0.8886, 0.4487], ["O", 0.96, 0.2428, 0.4186], ["B", 0.5022, 0.7134, 0.4874], ["B", 0.5458, 0.8481, 0.3583], ["O", 0.2955, 0.2001, 0.7624], ["B", 0.8969, 0.4818, 0.3537], ["O", 0.168, 0.3165, 0.6437], ["O", 0.0662, 0.0423, 0.861], ["O", 0.2279, 0.3168, 0.5597], ["B", 0.609, 0.3158, 0.7864], ["O", 0.0755, 0.5898, 0.8585], ["O", 0.0464, 0.9581, 0.7821], ["B", 0.0186, 0.7072, 0.6181], ["O", 0.1553, 0.9684, 0.5285], ["O", 0.2389, 0.7447, 0.6859], ["B", 0.6748, 0.6566, 0.4677], ["O", 0.0382, 0.8989, 0.3931], ["O", 0.3201, 0.9092, 0.7523], ["O", 0.1878, 0.6102, 0.4549], ["O", 0.5855, 0.363, 0.5161], ["B", 0.9729, 0.5916, 0.7449], ["O", 0.969, 0.4669, 0.7451], ["O", 0.2804, 0.7886, 0.5159], ["B", 0.5644, 0.0694, 0.3688], ["O", 0.3931, 0.5969, 0.3126], ["B", 0.1259, 0.6988, 0.3303], ["B", 0.9478, 0.3483, 0.4055], ["O", 0.5116, 0.3292, 0.4318], ["O", 0.776, 0.3414, 0.6908], ["O", 0.073, 0.4658, 0.5425], ["O", 0.428, 0.0076, 0.3765], ["B", 0.9741, 0.963, 0.8247], ["O", 0.5297, 0.966, 0.6521], ["O", 0.515, 0.7465, 0.7333], ["O", 0.1649, 0.3028, 0.7438], ["B", 0.0128, 0.993, 0.3717], ["B", 0.938, 0.0751, 0.5483], ["O", 0.931, 0.7831, 0.5473], ["B", 0.643, 0.3196, 0.3504], ["O", 0.4462, 0.3138, 0.6212], ["O", 0.0093, 0.661, 0.4697], ["B", 0.5446, 0.096, 0.4784], ["O", 0.7602, 0.4469, 0.353], ["B", 0.2202, 0.8742, 0.2683], ["B", 0.5311, 0.6588, 0.7008], ["O", 0.9297, 0.383, 0.3588], ["La", 0.7626, 0.7038, 0.78], ["H", 0.1336, 0.8771, 0.2071], ["H", 0.4118, 0.3782, 0.2227], ["H", 0.3824, 0.4782, 0.2508], ["H", 0.6063, 0.6165, 0.2635], ["H", 0.0243, 0.0215, 0.8932], ["H", 0.2993, 0.2295, 0.898], ["H", 0.1699, 0.6192, 0.8544], ["H", 0.8669, 0.553, 0.8437]]}, "definitions": "The barrier for holes is the channel's valence edge less the insulator's, and that for electrons is the insulator's conduction edge less the channel's. By our own rule, the glass's valence edge passes over one filled level for every 20 anions, which in oxides usually puts it 0.2 to 0.7 eV under the highest, and with nitrogen can put it further. Its conduction edge passes over up to as many empty levels that are spread over fewer than ten atoms.", "run_times": ["r²SCAN and HSE06 on the channel in our DFT code, 2 runs (3 to 12 atoms): 24 to 45 s each on 16 vCPUs (AMD EPYC, Intel Xeon).", "melt, quench and vibrations of the glass with PET-MAD, 6 runs (115 atoms): 2,564 to 2,788 s each on 4 vCPUs (AMD EPYC).", "r²SCAN relaxation of the glass in our DFT code, 6 runs (115 atoms): 233 to 749 s each on 16 vCPUs (AMD EPYC).", "levels of the glass in our DFT code, once with HSE06 and twice with dielectric-dependent PBE0, 6 runs (115 atoms): 263 to 948 s each on 16 vCPUs (AMD EPYC, Intel Xeon).", "melt and quench of the film with PET-MAD, 16 runs (147 atoms): 2,411 to 3,089 s each on 4 vCPUs (AMD EPYC).", "relaxation of the sheet on the film with PET-MAD and D3, 16 runs (183 atoms): 415 to 739 s each on 4 vCPUs (AMD EPYC).", "r²SCAN+rVV10 relaxation of the stack in our DFT code, 16 runs (183 atoms): 76 to 324 s each on 16 vCPUs (AMD EPYC, Intel Xeon)."]}